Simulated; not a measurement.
{"formula": "SrTi(PO4)2", "space_group": "C2/m", "property": "electric field gradients and quadrupole couplings", "method": {"name": "r²SCAN", "program": "dft", "known_error": "In our tests on 74 crystals, 83 quadrupole couplings of various elements lay typically 10% from the measured ones, and within 25% four times in five, though small ones can be far off."}, "notes": ["The gradients are for atoms at rest. Vzz is the tensor's principal value of largest size. A coupling is the size of eQVzz/h, for the isotope's tabulated quadrupole moment Q (Stone, IAEA, INDC(NDS)-0833, 2021). A site's number counts its element's sites in the structure's order.", "The remaining notes are on the crystal's structure and ground state.", "In a wide-gap oxide of Ti, V, Nb, Ta, Mo or W, the gap in r²SCAN is typically 0 to 15% below the measured edge of absorption, by our tests."], "structure": {"cell": {"a": 8.115, "b": 5.209, "c": 7.36, "beta": 93.5}, "sites": [["Sr", "2a", 0, 0, 0], ["Ti", "2c", 0, 0, 0.5], ["P", "4i", 0.3653, 0, 0.7183], ["O", "4i", 0.228, 0, 0.5654], ["O", "4i", 0.3053, 0, 0.908], ["O", "8j", 0.0269, 0.2581, 0.308]], "relaxed_in": "r²SCAN", "starting_structure": "a calculated one from the Materials Project"}, "values": {"sites": {"Sr": {"Vzz_1e21_V_per_m2": -6.32, "asymmetry": 0.46, "isotope": "87Sr", "quadrupole_coupling_size_MHz": 46.6, "highest_NQR_line_MHz": 7.64}, "Ti": {"Vzz_1e21_V_per_m2": -4.92, "asymmetry": 0.06, "Vzz_axis": "towards a neighbouring O", "isotope": "49Ti", "quadrupole_coupling_size_MHz": 29.4, "highest_NQR_line_MHz": 6.29}, "P": {"Vzz_1e21_V_per_m2": -2.91, "asymmetry": 0.13}, "O1": {"Vzz_1e21_V_per_m2": 9.08, "asymmetry": 0.13, "isotope": "17O", "quadrupole_coupling_size_MHz": 5.62, "highest_NQR_line_MHz": 1.68}, "O2": {"Vzz_1e21_V_per_m2": 7.52, "asymmetry": 0.11, "isotope": "17O", "quadrupole_coupling_size_MHz": 4.66, "highest_NQR_line_MHz": 1.39}, "O3": {"Vzz_1e21_V_per_m2": 8.87, "asymmetry": 0.25, "isotope": "17O", "quadrupole_coupling_size_MHz": 5.49, "highest_NQR_line_MHz": 1.63}}}, "ground_state": {"method": "r²SCAN", "program": "dft", "energy_above_hull_meV_per_atom": 0, "magnetic_order": "none"}, "run_times": {"this_property": ["r²SCAN single point with electric field gradients (12 atoms, 256 k-points): 17 s on 4 vCPUs (AMD EPYC)."]}}